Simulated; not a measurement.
{"formula": "Ba4Fe3Se10", "space_group": "P2_1/c", "property": "band gap", "method": {"name": "HSE06, without phonons or spin–orbit coupling", "program": "dft", "known_error": "In our tests on 44 magnetic insulators of 3d metals, HSE06 missed the measured gap, mostly an edge of absorption, by 0.7 eV on average, and was usually too wide."}, "notes": ["Whether the gap is direct is judged in the zone of the magnetic cell, which is twice as large as the crystal's primitive cell and folds its bands.", "HSE06 can open a false gap in a magnetic chalcogenide, pnictide or intermetallic compound of V, Cr, Fe, Co or Ni that is really a metal, or make a real gap far too wide: in one of our tests three times the measured one.", "The remaining notes are on the crystal's structure and ground state.", "r²SCAN's large moments can open a gap in a chalcogenide or pnictide of Fe, Co or Ni that is really a metal, as FeSe is, though a real gap may also be over twice as wide.", "r²SCAN+rVV10 can choose the wrong magnetic order, or give one to a crystal that really has none."], "structure": {"cell": {"a": 8.833, "b": 8.793, "c": 12.663, "beta": 112.69}, "sites": [["Ba", "4e", 0.0605, 0.1222, 0.3341], ["Ba", "4e", 0.4695, 0.1543, 0.1537], ["Fe", "2a", 0, 0, 0], ["Fe", "4e", 0.223, 0.7117, 0.5262], ["Se", "4e", 0.0641, 0.222, 0.5889], ["Se", "4e", 0.2174, 0.6065, 0.6993], ["Se", "4e", 0.2255, 0.0109, 0.9081], ["Se", "4e", 0.3243, 0.5219, 0.089], ["Se", "4e", 0.4758, 0.2204, 0.4078]], "relaxed_in": "r²SCAN+rVV10", "starting_structure": "a calculated one from the Materials Project"}, "values": {"band_gap_eV": 1.39, "gap_type": "indirect, but nearly direct", "least_direct_gap_eV": 1.41}, "ground_state": {"method": "r²SCAN+rVV10", "program": "dft", "energy_above_hull_meV_per_atom": 0, "band_gap_eV": 0.53, "magnetic_order": "antiferromagnetic"}, "run_times": {"this_property": ["HSE06 single point with band energies (68 atoms, 4 k-points, bands at 3 k-points, spin-polarised): 4.0 min on 32 vCPUs (AMD EPYC)."]}}